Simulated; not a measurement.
{"formula": "AgAu3S2", "space_group": "R-3m", "property": "electric field gradients and quadrupole couplings", "method": {"name": "r²SCAN+rVV10", "program": "dft", "known_error": "These runs use's own PAW data, which differ from the ground state's."}, "notes": ["The gradients are for atoms at rest. Vzz is the tensor's principal value of largest size. A coupling is the size of eQVzz/h, for the isotope's tabulated quadrupole moment Q (Stone, IAEA, INDC(NDS)-0833, 2021).", "Spin–orbit coupling is left out, which can move the gradients at and beside Au. In our tests it moved some heavy elements' by next to nothing, and Bi's in Bi₂Se₃ by over half.", "The remaining notes are on the crystal's structure and ground state.", "r²SCAN+rVV10 puts Cu's and Ag's filled d levels too high, so such a compound's gap is typically 0.6 to 1.1 eV too narrow, and can close.", "With spin–orbit coupling a gap in r²SCAN+rVV10 is usually too narrow, so it needn't be nearer the real one than the gap without."], "caution": "The crystal's structure or ground state is in some doubt; see the notes after the results.", "structure": {"cell": {"a": 6.432, "c": 11.387}, "sites": [["Ag", "3a", 0, 0, 0], ["Au", "9e", 0.5, 0, 0], ["S", "6c", 0, 0, 0.2143]], "relaxed_in": "r²SCAN+rVV10", "starting_structure": "a calculated one, made by putting other elements into a structure from the Materials Project or the Crystallography Open Database and relaxing it with the learned potential PET-OMat"}, "values": {"sites": {"Ag": {"Vzz_1e21_V_per_m2": -14.3, "asymmetry": 0.0}, "Au": {"Vzz_1e21_V_per_m2": -47.3, "asymmetry": 0.04, "Vzz_axis": "towards a neighbouring S", "isotope": "197Au", "quadrupole_coupling_size_MHz": 626, "highest_NQR_line_MHz": 313}, "S": {"Vzz_1e21_V_per_m2": 1.89, "asymmetry": 0.0, "isotope": "33S", "quadrupole_coupling_size_MHz": 3.17, "highest_NQR_line_MHz": 1.59}}}, "ground_state": {"method": "r²SCAN+rVV10", "program": "dft", "energy_above_hull_meV_per_atom": 34, "magnetic_order": "none"}, "notes_on_the_results": {"notes": ["Among the atoms of Au, Vzz lies along 3 different directions.", "By Löwdin's projections in the DFT code, Au's d orbitals hold 9.68 electrons, and dxy + dx²−y² − (dxz + dyz)/2 − dz² is +0.25, with z along the axis of Vzz. These counts move charge from anions to cations, so they compare only between sites with like neighbours, and to about 0.03 electron. A positive imbalance makes Vzz more positive, but uneven p orbitals, which aren't counted, often outweigh it.", "The gradient at Au is less sure than the known error says. Those of linear gold(I) were 11 to 38% too small, and those of square-planar gold(III) up to 1.9 mm/s off, most of all where the measured one is near zero.", "The remaining notes are on the crystal's structure and ground state.", "The crystal's relaxation moved far from the starting structure."]}, "run_times": {"this_property": ["r²SCAN+rVV10 single point with electric field gradients (6 atoms, 7×7×7 k-mesh): 16 s on 4 vCPUs (Intel Xeon).", "r²SCAN+rVV10 single point (6 atoms, 7×7×7 k-mesh): 27 s on 4 vCPUs (Intel Xeon).", "Together these used 2.9 vCPU-minutes."]}}